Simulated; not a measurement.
{"material": "amorphous SiO₂/largely crystalline HfO₂ with an oxide layer of 50% Ga and 50% Li", "family": "dipole layers between amorphous silica and largely crystalline hafnia", "design": {"dopant": "Li", "codopant": "Ga", "share": 50}, "added_cations_1e14_per_cm2": {"Ga": 3.63, "Li": 3.63}, "method": "Learned potentials made this structure. NEP89 quenched the two films, and PET-MAD relaxed them, and then, with every mass set to 25 u, melted the middle of the stack at 5000 K, held it at 3200 K for 4.5 ps, cooled it to 1400 K in 9 ps and then to 100 K, and relaxed it. r²SCAN at 500 eV (PAW, Γ point, dipole correction) then relaxed it for up to 12 steps, towards 0.12 eV/Å. Atoms tagged 0 stayed where the potentials put them, and those tagged 2 moved as one body. The undoped stacks' and crystalline oxides' values were calculated beforehand in the DFT code, with the same PAW files. A threshold shift is the vacuum step of a blank, which is the same stack with a layer of HfO₂, less this stack's.", "check_against_measurements": "This method missed its check: for six elements, differences between mean shifts were 0.32 V off, where 0.25 was allowed and predicting no change gives 0.44. That supports a large change's direction, and not its size. The other quantities are unchecked. No measured shift was compared for Ga. No measured shift was compared for Li.", "limits": "There is no silicon channel, gate metal or fixed charge, and the layer was put at the interface by hand. The potentials have no explicit long-range electrostatics. PET-MAD's energies favour large dipoles more than r²SCAN's do, so it probably exaggerates differences between layers. The slab's free faces can set its gap. The melt's height is fixed by an assumed volume for each oxide, which the added thickness mostly repeats.", "note": "This is one small glass. Its step scatters from glass to glass by 0.6 to 1.2 V, depending on the layer, so only the mean of many is a prediction. A state's shares are as the DFT code divides it among the atoms, and another division would give other shares.", "zero_of_the_shifts": "The blank only adds HfO₂ to HfO₂, which should shift nothing, yet its vacuum step lies 0.26 ± 0.05 V from that of the stack with no layer, for an unknown cause. So the zero of these shifts is unsure by about that much, and those from the blank were mostly more negative than the measured ones.", "threshold_shift_of_all_cells_V": {"mean": -0.603, "standard_error": 0.082, "cells": 127, "mean_from_the_stack_with_no_layer": -0.336}, "r2SCAN": {"vacuum_step_hafnia_less_silica_eV": -0.471, "slab_gap_eV": 4.205, "highest_filled_state_shares": {"Si": 0.0, "O": 0.95, "Hf": 0.04, "Li": 0.0, "Ga": 0.01}, "lowest_empty_state_shares": {"Si": 0.04, "O": 0.53, "Hf": 0.08, "Li": 0.04, "Ga": 0.31}, "threshold_shift_V": -0.922, "largest_force_left_eV_per_angstrom": 0.196, "dopants": {"Ga": {"effective_coordination_number": 3.68, "oxygen_bond_angstrom": 1.817, "share_of_its_oxygens_on_Si": 0.36, "share_of_its_oxygens_on_Hf": 0.71}, "Li": {"effective_coordination_number": 3.08, "oxygen_bond_angstrom": 1.97, "share_of_its_oxygens_on_Si": 0.33, "share_of_its_oxygens_on_Hf": 0.75}}, "Si_O_Si_bridges": 45, "oxygens_on_one_Si": 6, "O_O_bonds": 0}, "structure_from_the_learned_potentials": {"cell_angstrom": [10.5, 10.5, 28.0], "elements": "Si O O O O O O O O O Si Si O Si O O O O O Si O O Si Si Si O O Si O O O O O Si Si Si Si O O O Si O Si O O Si O Si O O O O O O O Si Si O O Si O Si Si O O Si O O O O O Si Hf Hf O Hf Hf O O O Hf O Hf O O O O O O O O O O O Hf Hf O O O O O O O O O O O Hf O O O Hf O Hf Hf O Hf O O Hf O Hf Hf O O Hf O O Hf O O Hf Hf O Hf O O O Hf O Hf O O Hf Li Ga O Li Li O Ga O Ga O O O O O Li Ga", "tags": "0100100000001111101000011001101000111101010101101010101100100110000111101112121222122222222111221122211212211212121112121222111221112121111212211111111111111111", "positions_angstrom": [[1.001, 0.464, 6.341], [0.32, 0.996, 10.397], [0.733, 9.462, 5.714], [10.414, 1.648, 6.0], [3.065, 7.837, 10.987], [9.079, 9.995, 8.678], [3.467, 5.588, 7.553], [7.79, 6.24, 5.353], [2.524, 7.428, 5.728], [0.857, 7.606, 7.666], [3.625, 1.691, 6.805], [9.263, 5.832, 5.936], [0.209, 3.723, 14.165], [4.607, 8.262, 10.746], [0.277, 1.391, 15.468], [8.235, 4.819, 9.745], [9.564, 5.587, 12.03], [1.061, 4.887, 7.903], [2.107, 10.131, 11.815], [0.24, 6.236, 8.296], [2.949, 3.075, 7.291], [9.174, 3.035, 8.033], [0.988, 7.881, 6.063], [8.153, 5.351, 11.278], [3.778, 3.011, 10.663], [4.939, 6.402, 5.405], [7.831, 2.153, 5.975], [1.44, 1.101, 11.596], [0.344, 6.264, 9.906], [4.55, 7.909, 7.485], [4.726, 1.829, 10.095], [6.599, 3.22, 8.033], [0.977, 0.293, 7.947], [2.572, 4.368, 8.166], [10.363, 2.185, 14.087], [0.111, 10.339, 9.217], [0.479, 6.216, 11.526], [7.543, 9.214, 10.616], [10.41, 6.859, 5.343], [5.53, 8.344, 12.103], [3.802, 6.824, 6.52], [7.383, 4.3, 12.256], [9.294, 2.764, 6.409], [7.367, 2.57, 10.354], [5.089, 1.95, 6.137], [7.172, 8.238, 11.888], [3.01, 4.039, 9.675], [7.906, 3.385, 9.01], [0.803, 1.302, 13.071], [3.947, 0.714, 8.038], [6.229, 1.952, 12.78], [9.305, 6.053, 7.56], [0.851, 9.051, 9.84], [6.349, 5.993, 7.515], [4.979, 3.814, 11.41], [6.445, 3.062, 11.654], [7.565, 9.588, 9.009], [6.233, 4.165, 5.578], [0.661, 7.773, 12.016], [6.339, 5.727, 5.908], [6.504, 0.295, 8.783], [4.963, 0.502, 9.241], [1.694, 8.698, 11.175], [2.498, 0.951, 5.893], [7.126, 8.416, 7.99], [6.422, 2.822, 6.446], [9.533, 4.225, 5.683], [1.6, 5.39, 12.304], [5.405, 7.249, 9.756], [2.559, 2.248, 11.431], [4.525, 9.729, 10.099], [5.906, 7.376, 8.22], [1.716, 2.939, 18.611], [6.997, 10.467, 16.973], [1.476, 6.66, 17.378], [8.729, 6.984, 22.228], [5.162, 7.997, 18.401], [1.725, 8.238, 20.644], [0.549, 1.483, 18.193], [1.728, 0.264, 20.838], [3.478, 9.65, 21.127], [5.227, 8.238, 20.646], [7.234, 4.978, 16.862], [10.481, 5.834, 22.652], [3.478, 3.027, 22.599], [8.728, 5.512, 20.842], [10.478, 8.274, 22.6], [5.226, 2.988, 20.642], [6.974, 3.026, 22.598], [6.977, 8.276, 22.603], [3.479, 0.587, 22.652], [5.139, 4.506, 17.056], [3.471, 4.268, 19.005], [1.977, 9.511, 16.87], [3.478, 4.399, 21.127], [10.478, 9.649, 21.13], [3.481, 9.488, 18.976], [10.309, 9.228, 14.647], [10.478, 3.026, 22.597], [6.977, 0.587, 22.657], [1.728, 2.989, 20.642], [6.961, 9.348, 18.914], [8.309, 1.234, 17.644], [3.478, 5.836, 22.655], [6.691, 6.777, 18.176], [8.727, 8.238, 20.646], [5.23, 0.263, 20.838], [1.566, 10.101, 15.016], [10.425, 6.224, 15.094], [5.227, 5.513, 20.839], [2.901, 8.812, 14.183], [6.977, 9.649, 21.132], [5.184, 9.434, 16.923], [1.729, 6.984, 22.226], [5.154, 3.076, 18.505], [8.84, 1.823, 13.759], [8.988, 7.707, 14.966], [8.727, 0.262, 20.843], [7.988, 8.499, 13.26], [5.228, 1.734, 22.226], [9.034, 6.252, 17.681], [8.728, 1.734, 22.227], [5.227, 6.984, 22.228], [6.976, 5.837, 22.652], [3.392, 1.796, 18.55], [3.726, 0.301, 17.288], [8.32, 8.785, 16.605], [10.478, 0.587, 22.653], [1.729, 1.736, 22.226], [0.218, 4.361, 18.995], [10.393, 8.821, 18.887], [1.805, 8.257, 18.513], [6.976, 4.4, 21.127], [5.584, 1.415, 17.45], [10.479, 4.4, 21.127], [6.958, 3.964, 18.851], [7.034, 3.623, 15.335], [3.269, 0.759, 15.409], [8.515, 7.979, 18.512], [1.73, 5.514, 20.836], [0.068, 5.171, 17.09], [3.474, 8.277, 22.598], [8.727, 2.988, 20.644], [3.33, 5.508, 17.275], [8.17, 4.683, 14.179], [7.087, 2.105, 14.406], [3.509, 6.907, 18.803], [4.81, 0.04, 14.411], [8.416, 2.775, 18.861], [7.438, 6.761, 11.322], [9.814, 1.907, 16.959], [9.193, 3.702, 16.81], [3.434, 7.363, 14.99], [4.405, 7.088, 16.467], [1.83, 4.047, 16.893], [7.666, 6.205, 15.31], [6.814, 0.386, 15.015], [2.798, 5.668, 14.991], [8.522, 10.352, 13.831], [1.229, 5.244, 14.097]]}, "structure_after_r2SCAN": {"cell_angstrom": [10.5, 10.5, 28.0], "elements": "Si O O O O O O O O O Si Si O Si O O O O O Si O O Si Si Si O O Si O O O O O Si Si Si Si O O O Si O Si O O Si O Si O O O O O O O Si Si O O Si O Si Si O O Si O O O O O Si Hf Hf O Hf Hf O O O Hf O Hf O O O O O O O O O O O Hf Hf O O O O O O O O O O O Hf O O O Hf O Hf Hf O Hf O O Hf O Hf Hf O O Hf O O Hf O O Hf Hf O Hf O O O Hf O Hf O O Hf Li Ga O Li Li O Ga O Ga O O O O O Li Ga", "tags": "0100100000001111101000011001101000111101010101101010101100100110000111101112121222122222222111221122211212211212121112121222111221112121111212211111111111111111", "positions_angstrom": [[1.001, 0.464, 6.341], [0.315, 0.98, 10.386], [0.733, 9.462, 5.714], [10.414, 1.648, 6.0], [3.056, 7.783, 10.921], [9.079, 9.995, 8.678], [3.467, 5.588, 7.553], [7.79, 6.24, 5.353], [2.524, 7.428, 5.728], [0.857, 7.606, 7.666], [3.625, 1.691, 6.805], [9.263, 5.832, 5.936], [0.458, 3.586, 14.048], [4.599, 8.222, 10.722], [0.181, 1.315, 15.411], [8.228, 4.804, 9.748], [9.569, 5.538, 12.004], [1.061, 4.887, 7.903], [2.169, 10.099, 11.711], [0.24, 6.236, 8.296], [2.949, 3.075, 7.291], [9.174, 3.035, 8.033], [0.988, 7.881, 6.063], [8.146, 5.331, 11.286], [3.74, 2.991, 10.665], [4.939, 6.402, 5.405], [7.831, 2.153, 5.975], [1.449, 1.045, 11.572], [0.316, 6.28, 9.889], [4.55, 7.909, 7.485], [4.703, 1.796, 10.126], [6.599, 3.22, 8.033], [0.977, 0.293, 7.947], [2.572, 4.368, 8.166], [10.397, 2.132, 14.019], [0.11, 10.323, 9.213], [0.462, 6.206, 11.502], [7.533, 9.195, 10.606], [10.41, 6.859, 5.343], [5.513, 8.316, 12.076], [3.802, 6.824, 6.52], [7.296, 4.292, 12.213], [9.294, 2.764, 6.409], [7.36, 2.545, 10.336], [5.089, 1.95, 6.137], [7.159, 8.22, 11.884], [2.982, 4.013, 9.672], [7.906, 3.385, 9.01], [0.795, 1.13, 13.054], [3.947, 0.714, 8.038], [6.167, 1.945, 12.753], [9.305, 6.053, 7.56], [0.838, 9.026, 9.816], [6.349, 5.993, 7.515], [4.937, 3.807, 11.397], [6.397, 3.029, 11.603], [7.565, 9.588, 9.009], [6.233, 4.165, 5.578], [0.639, 7.765, 11.981], [6.339, 5.727, 5.908], [6.504, 0.295, 8.783], [4.959, 0.483, 9.242], [1.698, 8.656, 11.14], [2.498, 0.951, 5.893], [7.126, 8.416, 7.99], [6.422, 2.822, 6.446], [9.533, 4.225, 5.683], [1.623, 5.382, 12.208], [5.407, 7.205, 9.744], [2.529, 2.236, 11.447], [4.535, 9.682, 10.057], [5.906, 7.376, 8.22], [1.624, 2.92, 18.47], [6.914, 10.467, 16.831], [1.387, 6.639, 17.248], [8.64, 6.965, 22.078], [5.096, 7.981, 18.274], [1.636, 8.219, 20.494], [0.4, 1.496, 18.127], [1.64, 0.244, 20.689], [3.389, 9.631, 20.978], [5.139, 8.219, 20.496], [7.165, 4.973, 16.722], [10.392, 5.815, 22.502], [3.389, 3.008, 22.449], [8.639, 5.492, 20.692], [10.389, 8.255, 22.451], [5.138, 2.968, 20.493], [6.885, 3.007, 22.448], [6.889, 8.257, 22.454], [3.39, 0.568, 22.502], [5.057, 4.503, 16.928], [3.377, 4.246, 18.859], [1.911, 9.484, 16.719], [3.39, 4.38, 20.978], [10.389, 9.63, 20.98], [3.411, 9.477, 18.819], [10.2, 9.148, 14.59], [10.39, 3.006, 22.447], [6.888, 0.568, 22.507], [1.64, 2.97, 20.493], [6.88, 9.332, 18.788], [8.187, 1.242, 17.555], [3.39, 5.817, 22.505], [6.65, 6.753, 18.098], [8.638, 8.219, 20.496], [5.141, 0.244, 20.688], [1.479, 10.025, 14.864], [10.386, 6.13, 14.942], [5.138, 5.494, 20.689], [2.659, 8.648, 13.998], [6.889, 9.63, 20.982], [5.133, 9.408, 16.792], [1.641, 6.964, 22.076], [5.058, 3.056, 18.352], [8.876, 1.841, 13.596], [8.912, 7.587, 14.982], [8.638, 0.243, 20.693], [7.968, 8.465, 13.248], [5.14, 1.715, 22.076], [8.969, 6.381, 17.253], [8.639, 1.715, 22.078], [5.139, 6.965, 22.078], [6.888, 5.818, 22.502], [3.279, 1.786, 18.318], [3.663, 0.265, 17.095], [8.22, 8.822, 16.504], [10.39, 0.567, 22.503], [1.64, 1.716, 22.076], [0.109, 4.378, 18.835], [10.318, 8.786, 18.734], [1.73, 8.241, 18.367], [6.888, 4.381, 20.978], [5.481, 1.409, 17.286], [10.39, 4.38, 20.977], [6.871, 3.944, 18.69], [6.825, 3.659, 15.18], [3.215, 0.686, 15.195], [8.427, 7.984, 18.371], [1.642, 5.494, 20.686], [-0.001, 5.136, 16.937], [3.385, 8.258, 22.448], [8.638, 2.969, 20.494], [3.251, 5.494, 17.139], [6.773, 5.019, 13.944], [7.2, 2.159, 14.312], [3.438, 6.893, 18.662], [4.892, 0.634, 14.12], [8.305, 2.753, 18.738], [7.423, 6.737, 11.327], [9.695, 1.888, 16.86], [9.069, 3.693, 16.65], [3.394, 7.359, 14.884], [4.364, 7.08, 16.35], [1.744, 4.029, 16.747], [7.373, 6.273, 15.143], [6.824, 0.463, 14.906], [2.798, 5.644, 14.895], [8.66, 10.254, 13.803], [1.242, 5.205, 14.0]]}, "run_times": ["melt and quench of 2 cells with the learned potential PET-MAD, 64 runs (160 atoms): 3,092 to 6,317 s each on 4 vCPUs (AMD EPYC, Intel Xeon).", "r²SCAN relaxation, 128 runs (160 atoms): 94 to 675 s each on 16 vCPUs (AMD EPYC, Intel Xeon).", "HSE06 single point, 4 runs (160 atoms): 408 to 799 s each on 16 vCPUs (AMD EPYC, Intel Xeon)."]}